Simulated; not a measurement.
{"formula": "Cd2OSe", "space_group": "I-42d", "property": "point defect", "of": {"defect": "Cd on Se's site"}, "method": {"name": "HSE06 supercell at one k-point, with the atoms held where r²SCAN left them after a search in PBEsol, and corrected for its size", "program": "VASP 6.6.1, with our DFT code for the band gap and the permittivities, and pydefect 0.10.1 for the correction", "known_error": "This sort of defect wasn't checked systematically, but donors' levels deeper than 0.1 eV were 0.3 eV from measured ones on average, and anion vacancies' 0.5 eV."}, "notes": ["Charges from +2 to −4 were calculated, in a supercell of 48 atoms whose images lie 10.4 Å apart. There, at one mean-value k-point, away from Γ, VASP relaxed 23 defect structures with PBEsol, and then, with r²SCAN, the best at each charge that the defect held. A relaxation stops, often at its first step in the second functional, once it is predicted to gain under 4 meV more in the first or 8 meV in the second, and that gain is counted. One that runs out of steps may have up to 50 meV left. The size correction (after Kumagai and Oba) uses a static permittivity of 12.2 to 12.7 by axis, from our DFT code's perturbation theory with r²SCAN. That functional gives this crystal a direct gap of only 0.29 eV, so the permittivity is a rough one, from a coarse k-mesh that avoids the points of high symmetry.", "Only the nearest neighbours are listed, so longer bonds may be left out.", "A shallow level's depth isn't the hybrid's own, since the model takes its mass and permittivity from the study in r²SCAN.", "The remaining notes are on the crystal's structure and ground state.", "The gap of an oxide of Zn, Cd, In or tetravalent Sn in r²SCAN is often half the real one."], "caution": "Some of these results are doubtful; see the notes after them.", "structure": {"cell": {"a": 5.609, "c": 10.962}, "sites": [["Cd", "8d", 0.1815, 0.25, 0.125], ["O", "4a", 0, 0, 0], ["Se", "4b", 0, 0, 0.5]], "relaxed_in": "r²SCAN", "starting_structure": "a calculated one from the Alexandria database"}, "values": {"host_band_gap_eV": 0.84, "stable_charges": null, "transition_levels": [{"charges": "+2/+1", "above_valence_band_eV": 0.8, "below_conduction_band_eV": 0.03, "kind": "shallow donor"}, {"charges": "+1/0", "above_valence_band_eV": 0.84, "below_conduction_band_eV": 0.0, "kind": "shallow donor"}]}, "ground_state": {"method": "r²SCAN", "program": "our DFT code", "energy_above_hull_meV_per_atom": 84, "magnetic_order": "none"}, "notes_on_the_results": {"notes": ["VASP then ran HSE06 on two of the defect's structures and on the perfect cell, with the atoms held. Those are the states that were stable in r²SCAN or might become so, and the hybrid hasn't tested any other charge. The valence-band top is the perfect cell's highest level, moved by r²SCAN's step from its k-point to the true top, and the gap of 0.8 eV is HSE06's by our DFT code.", "The study in r²SCAN has these doubts. A separate search, for the crystal's doping limits, found this defect lower, with a formation energy at the valence-band top of −1.97 eV at a charge of +4. So which charges are stable isn't settled, nor is any level or energy that this undercuts. The hybrid ran only on its structures, so a level beside a charge of +4 isn't settled here either.", "As the Fermi level rises through the gap, the defect's charge seems to go from +2 to +1, then 0. (+2/+1) is shallow: no deeper state of its electron was found, and a hydrogen-like model with a calculated band mass of 0.092 free-electron masses binds it by roughly 0.033 eV. (+1/0) is shallow: no deeper state of its electron was found, and a hydrogen-like model with a calculated band mass of 0.092 free-electron masses binds it by under 0.01 eV. No negative state was found to be stable in the gap.", "Counting from the valence-band top, the study from r²SCAN's energies, in the same gap, has (+2/+1) shallow, about 0.033 eV from the conduction-band bottom by a hydrogen-like model; (+1/0) shallow, under 0.01 eV from the conduction-band bottom by a hydrogen-like model.", "At a charge of +2, it has 4 Cd at 3.00 to 3.03 Å and 1 Se at 3.64 Å, where Se had 4 Cd at 2.65 Å.", "At a charge of +2, 0 and −2 at least one starting structure didn't settle, or rearranged the whole cell, and is left out."]}, "run_times": {"this_property": ["Our DFT code, r²SCAN single point (8 atoms, 75 k-points): 8 s on 4 vCPUs (Intel Xeon Platinum 8375C).", "Our DFT code, HSE06 single point (8 atoms, 5×5×5 k-mesh): 34 s on 16 vCPUs (AMD EPYC).", "Our DFT code, HSE06 single point with band energies (8 atoms, 5×5×5 k-mesh, bands at 3 k-points): 47 s on 16 vCPUs (AMD EPYC).", "Our DFT code, r²SCAN single point with band energies (8 atoms, 5×5×5 k-mesh, bands at 4 k-points): 7 s on 4 vCPUs (AMD EPYC).", "Our DFT code, r²SCAN DFPT permittivity and Born charges with their ground state (8 atoms, 75 k-points): 7.1 min on 4 vCPUs (Intel Xeon 6975P-C).", "Our DFT code, r²SCAN DFPT Γ-point phonons with their ground state (8 atoms, 75 k-points): 57 min on 4 vCPUs (Intel Xeon Platinum 8375C).", "pydefect, finite-size charge corrections, 27 runs: 2 to 4 s each on 4 vCPUs, summing to 65 s.", "Its runs, timed or not, include those on the perfect crystal, and the semilocal search for the defect's structures."]}}